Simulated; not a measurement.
{"formula": "Sc2NiIrAl4", "space_group": "Amm2", "property": "surface energy and work function", "of": {"face": "(1 0 0)", "terminations": ["half a plane of Al, with ScNi at 1.31 Å beneath it as cut", "half a plane of Al, with Al at 0.71 Å and ScIr at 2.11 Å beneath it as cut"]}, "method": {"name": "r²SCAN on a slab", "program": "dft", "known_error": "In our r²SCAN tests, work functions were 0.2 eV too low on average and up to 0.7 (37 faces of 16 crystals), and five elements' mean surface energies within 21% of measurement; compounds' are untested."}, "notes": ["The slab has no spin, so any moment that Ni would take up at the face is left out.", "The surface stress is rough: in our test on one face of a metal, it went from 0.8 to 1.9 N/m with the mesh and the thickness.", "The cut leaves half of one plane on each side, and a face that ends in a whole plane can have very different values.", "The cut breaks 23.3 Sc–Al (2.96 to 3.15 Å), 10.4 Al–Al (2.61 to 2.91 Å), 10.4 Ni–Al (2.43 to 2.48 Å), 5.2 Sc–Sc (3.66 Å) and 2.6 Ir–Al (2.51 Å) bonds per nm², for the two new faces together.", "The slab's two sides differ, so its energy and stress are their means, and any pair of numbers is in the order of the terminations.", "The slab is bare and stoichiometric. A learned potential (PET-OMat) chose its cut and starting positions, from which r²SCAN relaxed it, with its middle held. A reconstruction may have been missed, and no other thickness was tried.", "The values leave out spin–orbit coupling."], "values": {"mean_surface_energy_J_per_m2": 1.95, "work_function_eV": [4.02, 4.08], "mean_tensile_surface_stress_averaged_over_directions_N_per_m": 1.2, "outer_atoms_move_out_from_slab_middle_A": [{"Al": -0.1}, {"Al": -0.16}]}, "structure": {"cell": {"a": 6.84, "b": 4.047, "c": 9.549}, "sites": [["Sc", "2a", 0, 0, 0], ["Sc", "2b", 0.5, 0, 0.137], ["Ni", "2a", 0, 0, 0.276], ["Ir", "2b", 0.5, 0, 0.8544], ["Al", "4c", 0.191, 0, 0.7125], ["Al", "4c", 0.2945, 0, 0.4183]], "relaxed_in": "r²SCAN", "starting_structure": "a calculated one from the Open Quantum Materials Database", "slab": {"atoms": 32, "thickness_A": 13.7, "surface_cell": {"a": 4.05, "b": 9.55, "gamma": 90.0}}}, "ground_state": {"method": "r²SCAN", "program": "dft", "energy_above_hull_meV_per_atom": 40, "magnetic_order": "none"}, "notes_on_the_results": {"notes": ["Another cut of this face gives 1.86 J/m², as the mean of its two sides."]}, "run_times": {"this_property": ["The learned potential PET-OMat, first guess at the structure, which DFT may not use (8 atoms): 10 s on 4 vCPUs (AMD EPYC).", "The learned potential PET-OMat, screening and relaxations of candidate slabs, 3 runs (at most 112 atoms): from 28 s (1 face) to 2.9 min (13 faces) on 16 vCPUs, summing to 4.0 min.", "r²SCAN relaxation in a fixed cell, 5 runs (cell with vacuum): from 25 s (16 atoms, 81 k-points, 4 steps) to 1.9 min (48 atoms, 27 k-points, 6 steps) on 16 vCPUs (Intel Xeon), summing to 5.1 min.", "r²SCAN single point, 10 runs: from 20 s (8 atoms, 1,568 k-points) to 2.2 min (48 atoms, 56 k-points, cell with vacuum) on 16 vCPUs, summing to 9.6 min.", "Together these used 5.0 vCPU-hours.", "These runs were for 5 cuts of its faces together."]}}